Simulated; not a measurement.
{"formula": "ScAuGe", "space_group": "Pnma", "property": "plasma frequency and Fermi velocity", "method": {"name": "r²SCAN", "program": "The DFT code and BoltzTraP2 26.3.1", "known_error": "In our tests on 28 metals, its plasma frequencies missed the measured ones by 13% in the median and were mostly too high, most of all in the magnets Fe and FeSn, at 1.7 and 2.6 times the measured."}, "notes": ["BoltzTraP2 interpolated the bands from 2880 irreducible k-points. The sums over the Fermi surface are at 300 K, without spin–orbit coupling. The plasma frequency is Drude's, unscreened. All electrons are taken to have one mean free path λ, which isn't calculated. Correlations that make electrons heavier are left out."], "caution": "Some of these results are doubtful; see the notes after them.", "values": {"plasma_frequency_eV": 1.05, "rms_fermi_velocity_1e5_m_per_s": 2.38, "resistivity_times_mean_free_path_1e-16_ohm_m2": 122, "lowest_plasma_frequency_eV": 0.62, "highest_plasma_frequency_eV": 1.38, "resistivity_times_mean_free_path_along_best_axis_1e-16_ohm_m2": 73.0, "resistivity_times_mean_free_path_along_worst_axis_1e-16_ohm_m2": 302}, "structure": {"cell": {"a": 6.81, "b": 4.095, "c": 7.821}, "sites": [["Sc", "4c", 0.0295, 0.25, 0.1844], ["Au", "4c", 0.1482, 0.25, 0.5613], ["Ge", "4c", 0.2399, 0.25, 0.8783]], "relaxed_in": "r²SCAN", "starting_structure": "a calculated one from the Open Quantum Materials Database"}, "ground_state": {"method": "r²SCAN", "program": "dft", "energy_above_hull_meV_per_atom": 27, "magnetic_order": "none"}, "notes_on_the_results": {"notes": ["The plasma frequency is 1.38 eV along b, 1.00 along c and 0.62 along a, with a root mean square of 1.05. On their own k-mesh, these sums have 0.13 states per eV and atom at the Fermi level.", "The resistivity times λ is 73.0 × 10⁻¹⁶ Ω m² along b, 131 along c and 302 along a, with a harmonic mean of 122.", "In this method it has few carriers, whose number rests on a slight overlap of the bands, so these figures are only rough.", "The remaining notes are on the crystal's structure and ground state.", "The crystal lies 27 meV per atom above another structure of this formula, a measured one (COD 1510169) in space group P6_3mc.", "The ground state's bands, in r²SCAN, touch or overlap only slightly, and that functional can close a real gap."]}, "run_times": {"this_property": ["r²SCAN single point with band energies, 10 runs (12 atoms, 224 k-points): from 13 s (bands at 69 k-points) to 82 s (bands at 320 k-points) on 16 vCPUs, summing to 5.5 min.", "BoltzTraP2, band interpolation and Boltzmann transport, 5 runs (12 atoms): from 3 s (5 bands, 69 irreducible k-points) to 48 s (6 bands, 2,880 irreducible k-points) on 4 vCPUs (AMD EPYC), summing to 66 s.", "Together these used 93 vCPU-minutes."]}}